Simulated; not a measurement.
{"formula": "C7H6ClNO4S", "space_group": "P-1", "property": "band gap under pressure", "method": {"name": "r²SCAN+rVV10, from cells of slightly less and more volume with the shape and atoms relaxed, at 0 K", "program": "dft", "known_error": "In our tests of r²SCAN on nine mostly stiff crystals without moments, the gap's dE/d ln V was on average 1.0 eV from the measured one and its dE/dP 7 meV per GPa, though a soft crystal's error per GPa can be many times that."}, "notes": ["Its molecules, chains or layers are only weakly bound to one another, so the modulus, and any slope per GPa, is rough.", "The remaining notes are on the crystal's structure and ground state.", "In a crystal of molecules, the gap in r²SCAN+rVV10 was typically 35 to 45% narrower than by G₀W₀ in our tests."], "structure": {"cell": {"a": 6.814, "b": 8.124, "c": 8.625, "alpha": 89.23, "beta": 80.8, "gamma": 65}, "sites": [["C", "2i", 0.0152, 0.1106, 0.1626], ["C", "2i", 0.0443, 0.4349, 0.2174], ["C", "2i", 0.1274, 0.5955, 0.6982], ["C", "2i", 0.1432, 0.7558, 0.729], ["C", "2i", 0.1852, 0.1423, 0.0783], ["C", "2i", 0.1998, 0.3058, 0.1015], ["C", "2i", 0.3293, 0.8521, 0.4465], ["H", "2i", -0.0048, 1.0168, 0.8562], ["H", "2i", 0.1876, 0.984, 0.4579], ["H", "2i", 0.2461, 0.4934, 0.6102], ["H", "2i", 0.3058, 0.0419, -0.01], ["H", "2i", 0.3031, 0.7488, 0.3851], ["H", "2i", 0.4751, 0.8667, 0.3877], ["O", "2i", 0.047, 0.3169, 0.6142], ["O", "2i", 0.1435, 0.6703, 0.1563], ["O", "2i", 0.3852, 0.9331, 0.7228], ["O", "2i", 0.4371, 0.3922, 0.3765], ["N", "2i", 0.0483, 0.6079, 0.2558], ["S", "2i", 0.3778, 0.7847, 0.6369], ["Cl", "2i", 0.4136, 0.3325, 0.9878]], "relaxed_in": "r²SCAN+rVV10", "starting_structure": "a measured one from the Crystallography Open Database"}, "values": {"gap_slope_with_pressure_meV_per_GPa": -137, "gap_slope_with_log_volume_eV": 2.1, "least_direct_gap_slope_with_log_volume_eV": 1.91, "hydrostatic_bulk_modulus_GPa": 15.3}, "ground_state": {"method": "r²SCAN+rVV10", "program": "dft", "energy_above_hull_meV_per_atom": 441, "band_gap_eV": 2.92, "magnetic_order": "none"}, "notes_on_the_results": {"notes": ["With 2% less and more volume (steps of 0.02 in ln V), and the shape and atoms relaxed, the pressure changes by +0.33 and −0.28 GPa, which is a bulk modulus of 15.3 GPa. Each 1% of volume changes a by 0.28%, b by 0.15% and c by 0.51%, and the angles too.", "The r²SCAN+rVV10 gap changes by −43 meV when squeezed and by +41 meV when stretched, so dE/d ln V is 2.10 eV and dE/dP is −137.3 meV per GPa.", "The least direct gap changes by −39 meV when squeezed and by +38 meV when stretched, so its dE/d ln V is 1.91 eV and its dE/dP is −125.1 meV per GPa.", "The remaining notes are on the crystal's structure and ground state.", "Its volume ends 6% smaller than in the measured structure from which it began. The calculation leaves out thermal and zero-point expansion."]}, "run_times": {"this_property": ["r²SCAN+rVV10 relaxation in a fixed cell, 11 runs (40 atoms, 120 k-points): from 28 s (4 steps) to 3.2 min (8 steps) on 16 vCPUs, summing to 13 min.", "r²SCAN+rVV10 single point with band energies, 3 runs (40 atoms, 24 k-points): from 12 s to 14 s (both of those: bands at 50 k-points) on 16 vCPUs (AMD EPYC), summing to 39 s.", "Together these used 3.6 vCPU-hours."]}}